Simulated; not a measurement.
{"formula": "NaMoO2", "space_group": "P2/c", "property": "relaxed structure and formation energy", "method": {"name": "r²SCAN+U (U = 2.7 eV on Mo)", "program": "our DFT code", "known_error": "On oxides and halides with a U in our tests, it missed measured formation enthalpies by 0.03 eV per atom and volumes by 1% on average. Its competing phases and elements may have used any of our builds. Put on one zero, their energies agreed within 0.13 meV per atom in nine of ten, but about one magnetic run in fifty ended in another state."}, "notes": ["The hull is built from a list of measured and predicted phases of these elements, in the same method. Most of those were relaxed by a learned potential and then loosely by DFT, which in a few left the potential's cell as it was.", "The energies of the metals with a U, and of O₂, F₂ and Cl₂, each have a shift that is fitted to measured formation enthalpies.", "The formation energy is relative to bcc Na, Mo's fitted energy and O₂'s fitted energy.", "In r²SCAN+U, our DFT code puts Mo₂O₃, of which our lists have no measured sample, 0.2 eV per Mo below a mixture of Mo and MoO₂, with the metal at its fitted energy. VASP, whose U acts on other orbitals, puts it 0.1 eV above. So the energy of a reaction in which trivalent Mo changes its valence is unsure by a few tenths of an eV per Mo, which can bear on the energy above the hull.", "Its gap is called direct or indirect in the zone of the magnetic cell, which is twice as large as the crystal's primitive cell and folds its bands.", "The gap in r²SCAN+U may be too narrow, but a U on Mo or W can also open a gap in a crystal that is really a metal.", "r²SCAN+U can choose the wrong magnetic order, or give one to a crystal that really has none."], "caution": "Some of these results are doubtful; see the notes after them.", "values": {"formation_energy_eV_per_atom": -1.982, "energy_above_hull_meV_per_atom": 0, "band_gap_eV": 3.49, "gap_is_direct": false, "least_direct_gap_eV": 3.69, "density_g_per_cm3": 5.35, "volume_Å3_per_atom": 11.71, "magnetic_order": "antiferromagnetic", "kind_of_order_is_decided_in_this_method": true, "net_moment_μB_per_formula_unit": 0.0, "dimensions_of_bonding": 3, "is_polar": false, "nearest_neighbours_Å": {"Mo–O": 2.16, "Na–O": 2.37}, "neighbours": {"Na": "6 O (2 at 2.37 and 4 at 2.41 Å) [NaO₆ octahedron, angles 82 to 99°]", "Mo": "6 O at 2.16 Å [MoO₆ octahedron, angles 83 to 97°]", "O": "3 Mo at 2.16 Å and 3 Na (1 at 2.37 and 2 at 2.41 Å)"}, "shortest_distances_of_other_pairs_Å": {"Mo–Mo": 3.13, "Na–Na": 3.14, "Na–Mo": 3.22}, "lowest_mixture_of_other_formulas": [{"formula": "Na2MoO3", "space_group": "P-1", "share_of_atoms": 0.75, "formation_energy_eV_per_atom": -1.999, "structure_is_by_analogy": true}, {"formula": "Mo2O3", "space_group": "R-3c", "share_of_atoms": 0.208, "formation_energy_eV_per_atom": -1.926, "structure_is_by_analogy": true}, {"formula": "Mo", "share_of_atoms": 0.042}], "energy_above_that_mixture_meV_per_atom": -82}, "structure": {"cell": {"a": 5.692, "b": 3.14, "c": 5.53, "beta": 108.55}, "sites": [["Na", "2e", 0, 0.2461, 0.25], ["Mo", "2f", 0.5, 0.7653, 0.25], ["O", "4g", 0.2873, 0.2643, 0.0104]], "relaxed_in": "r²SCAN+U (U = 2.7 eV on Mo)", "before_relaxation": {"source": "a calculated one from the Open Quantum Materials Database", "space_group": "P-1", "cell": {"a": 5.808, "b": 5.83, "c": 6.621, "alpha": 116.05, "beta": 90.26, "gamma": 119.27}, "sites": [["Na", "2i", 0.0089, 0.2508, 0.0084], ["Na", "2i", 0.4888, 0.2444, 0.0175], ["Mo", "2i", 0.0374, 0.787, 0.4918], ["Mo", "2i", 0.4927, 0.7763, 0.4979], ["O", "2i", 0.2259, 0.7157, 0.7134], ["O", "2i", 0.2574, 0.2516, 0.7388], ["O", "2i", 0.2601, 0.2825, 0.3092], ["O", "2i", 0.2638, 0.7635, 0.2421]]}}, "notes_on_the_results": {"notes": ["A learned potential took the first steps in at least one of the crystal's relaxations, and DFT finished the one that gave this structure. No distortion of lower symmetry was looked for, except any that an order of spins or orbitals brings, so the crystal may be unstable against one.", "The crystal's relaxation began in space group P-1 with 16 atoms in the primitive cell, and ended within 0.03 Å of the higher symmetry of space group P2/c.", "Through its 6 O, Na shares edges with 6 Na and 6 Mo, and corners with 6 Mo. Through its 6 O, Mo shares edges with 6 Na and 6 Mo, and corners with 6 Na.", "Another structure of this formula, one from the Materials Project in space group R-3m, is level with the crystal, and has nearly the same volume.", "The lowest calculated mixture of competing phases rests on the fitted energy of Mo, with which that metal's compounds are usually off by 0.1 eV for each of its atoms, and seldom by over 0.3. Alloys and other metal-rich compounds of Mo are left out in r²SCAN+U, and one of them might lower the mixture.", "Occupations of the d shells' natural orbitals, out of 1 for each spin, with U = 2.7 eV on Mo: Mo, majority 0.98 × 3, 0.31, 0.30 and minority 0.26 × 2, 0.12 × 3.", "A U works against bonds between atoms of Mo or W, and favours moments in their place. In our tests the U stretched the Mo–Mo pairs of four halides 0.6 to 0.7 Å beyond their measured lengths, which r²SCAN alone missed by 0.2 to 0.3. It stretched two other crystals' by 0.2, and left several as they were. In this crystal, atoms of Mo or W have moments, and their polyhedra share edges or faces. Not all such neighbours really bond. But if these do, their moments, their couplings and the gap may be false, and a form with shorter bonds may be more stable. An oxide may also seem much more stable than it is: of 36 with such moments, the U lowered the energy above the hull in 28, and by over 100 meV per atom in 11."]}, "run_times": {"relaxation_and_ground_state": ["Our DFT code, r²SCAN+U single point (16 atoms, 60 k-points, spin-polarised): 29 s on 16 vCPUs (Intel Xeon).", "Our DFT code, r²SCAN+U single point, 27 runs (spin-polarised, light settings): from 49 s to 24 min (both of those: 32 atoms, 24 k-points) on 4 vCPUs (Intel Xeon), summing to 2.2 h.", "Our DFT code, r²SCAN+U relaxation (16 atoms, 60 k-points, 7 steps): 17 s on 16 vCPUs (Intel Xeon).", "Our DFT code, r²SCAN+U single point (16 atoms, 294 k-points): 23 s on 16 vCPUs (Intel Xeon).", "Our DFT code, r²SCAN+U single point, 31 runs: from 18 s (16 atoms, 48 k-points, light settings) to 3.7 min (16 atoms, 288 k-points, spin-polarised) on 4 vCPUs (Intel Xeon), summing to 31 min.", "Our DFT code, r²SCAN+U single point, 2 runs (16 atoms, spin-polarised): 14 s (48 k-points) and 1.8 min (192 k-points) on 16 vCPUs (Intel Xeon).", "Our DFT code, r²SCAN+U relaxation, 15 runs (spin-polarised): from 43 s (16 atoms, 48 k-points, 9 steps) to 9.3 min (32 atoms, 32 k-points, 11 steps) on 4 vCPUs (Intel Xeon), summing to 42 min.", "Our DFT code, r²SCAN+U relaxation, 8 runs (spin-polarised): from 23 s (16 atoms, 60 k-points, 14 steps) to 2.4 min (32 atoms, 144 k-points, 2 steps) on 16 vCPUs, summing to 10 min.", "Our DFT code, r²SCAN+U relaxation, 3 runs (spin-polarised): from 18 min (32 atoms, 32 k-points, 7 steps) to 45 min (32 atoms, 32 k-points, 11 steps) on 4 vCPUs (Intel Xeon), summing to 86 min.", "Our DFT code, r²SCAN+U relaxation (16 atoms, 240 k-points, spin-polarised, 2 steps): 3.8 min on 16 vCPUs (Intel Xeon).", "Our DFT code, r²SCAN+U search for the lowest filling of the orbitals (16 atoms, 3×3×3 k-mesh, spin-polarised, light settings): 2.6 min on 4 vCPUs (Intel Xeon).", "Our DFT code, r²SCAN+U single point with band energies, 3 runs (16 atoms, 210 k-points, spin-polarised): from 1.8 min (bands at 195 k-points) to 3.0 min (bands at 45 k-points) on 4 vCPUs (Intel Xeon), summing to 7.0 min.", "Together these used 25 vCPU-hours."]}}